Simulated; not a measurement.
{"material": "AlN with Mg on 8.33% of the cation sites and Zr on 8.33% of the cation sites, as a (0001) film at -3% biaxial strain", "series": ["AlN with 4 Mg on cation sites and 4 X on cation sites, in a cell of 48 formula units, as a film at -3% strain: the element X changes", "AlN with 4 Mg on cation sites and 4 Zr on cation sites, in a cell of 48 formula units, as a film: the strain changes", "AlN with 4 X on cation sites and 4 Zr on cation sites, in a cell of 48 formula units, as a film at -3% strain: the element X changes", "AlN with n Mg on cation sites and n Zr on cation sites, in a cell of 48 formula units, as a film at -3% strain: the number n changes"], "method": "Plane-wave PAW DFT in our DFT code, with static nuclei, in a neutral periodic cell of 48 formula units, Al40Mg4Zr4N48. Structures were searched with the learned potential PET-MAD, which also proposed the steps, and relaxed on r²SCAN+rVV10's forces at the k-point (¼, ¼, ¼). Values in r²SCAN, PBEsol and LDA are each relaxed again in that functional, on its own lattice, and HSE06's are single points on the r²SCAN+rVV10 structures. Energies, gaps and charges are taken on four k-points that include Γ, after a search for lower electronic states, which also tries spin in the main method, and in the others if the gap is narrow. A gap is between the last filled and the first empty level there, a defect's included. The smooth cutoff is centred at 570 eV, or 510 eV in HSE06. The film is a bulk cell with no surfaces, whose plane is held at this strain from the same composition's stress-free wurtzite phase (positive is tensile). Its height is free. The cations are in one fixed quasi-random arrangement. Coordinations are Hoppe's effective ones, with their weighted bond lengths. The dopants' and vacancies' sites aren't searched again in the reversed state, so it can differ in energy. Uniform reversal is a climbing elastic band on which the columns of atoms along c are held in step. The atoms are otherwise free. A barrier is its top over the starting state. That top wasn't tested for a second unstable direction, so a lower way may lie beside it. The polarisation is half the charge that a reversal moves along c, by Berry phases. Those phases, and the images' and the reversed state's energies, are at (¼, ¼, ¼). The steepest slope is the field along c at which the band's own path would run downhill throughout. Nothing is relaxed in a field, so it only estimates the intrinsic coercive field. Real films switch by nuclei and moving walls, at lower fields. The free path holds no atoms, and its barrier depends on the cell's size. It was searched with PET-MAD, on which its way between the saddles rests. The other methods have only the saddle that is highest in the main one.", "known_errors": ["The checks against measurements give mean differences, for r²SCAN+rVV10 unless another method is named. Our marks were set beforehand. A value's is in brackets, and changes between compositions or stresses have to be within 50% of their size, with 80% going the right way.", "The polarisation, against the remanent one of AlScN, AlBN, AlYN, AlGdN, GaScN and ZnMgO films: 7% off on 15 values (mark 10%); the changes are 37% off; 6 of 6 go the right way. This met our marks.", "The steepest slope of a uniform reversal's energy against its polarisation, in stress-free cells, against alloy films' coercive fields: 4.0 times as large on 9 values (mark 50%). This missed our marks. In clamped AlScN it's 6 times. Films switch by nuclei and moving walls.", "That slope's relative changes, against those of coercive fields: the changes are 39% off; 12 of 14 go the right way. This met our marks.", "Barriers have no measured values. Other dopants weren't checked, nor the effects of vacancies.", "VASP's r²SCAN+rVV10 differs by 1% on 6 barriers (of 228 meV per formula unit on average).", "In undoped crystals, on 24 barriers (of 409 meV per formula unit on average), the differences from the RPA are 3% for r²SCAN+rVV10, 4% for r²SCAN, 8% for PBEsol, 4% for LDA and 2% for HSE06.", "The free path is searched twice, the second time harder, and the lower sound one is kept. ", "Our DFT code warns that the Berry phases' mesh is coarse, but 2×2×4 k-points changed 7 polarisations by 0.2% at most.", "Another quasi-random arrangement of the dopants changed 12 uniform barriers by 4% on average, and 19 meV per formula unit at most."], "starting_state": {"r²SCAN+rVV10": {"a_A": 3.079, "c_A": 5.111, "c_over_a": 1.66, "mean_u": 0.3762, "least_and_most_buckling_of_a_column_A": [0.42, 0.7], "volume_per_cation_site_A3": 20.98, "by_element": {"Al": {"coordination": 4.0, "bond_A": 1.87, "bader_charge_e": 2.5}, "Mg": {"coordination": 4.0, "bond_A": 2.019, "bader_charge_e": 1.69}, "Zr": {"coordination": 4.0, "bond_A": 2.032, "bader_charge_e": 2.27}, "N": {"coordination": 3.9, "bond_A": 1.888, "bader_charge_e": -2.41}}, "mean_stress_in_the_plane_GPa": -13.7}, "gap_eV": {"r²SCAN+rVV10": 2.99, "HSE06": 3.77}}, "uniform_reversal": {"by the layered hexagonal structure": {"motion": "Each buckled layer flattens, and buckles the other way.", "barrier_meV_per_formula_unit": {"r²SCAN+rVV10": 557.3, "r²SCAN": 555.8, "PBEsol": 519.8, "LDA": 533.8, "HSE06": 547.9}, "polarisation_uC_per_cm2": {"r²SCAN+rVV10": 140.4, "r²SCAN": 140.0, "PBEsol": 139.6, "LDA": 141.8}, "steepest_slope_as_a_field_there_and_back_MV_per_cm": {"r²SCAN+rVV10": [44.0, 43.6], "r²SCAN": [44.1, 43.5], "PBEsol": [40.8, 40.3], "LDA": [42.1, 41.7]}, "reversed_state's_energy_meV_per_formula_unit": {"r²SCAN+rVV10": 6.7, "r²SCAN": 6.7, "PBEsol": 6.7, "LDA": 6.8}, "r²SCAN+rVV10": {"anions'_mean_travel_against_the_cations_A": 1.265, "effective_charge_of_an_anion_over_that_travel_e": -2.91, "images": {"charge_switched_uC_per_cm2": [0.0, 7.1, 22.4, 47.0, 76.2, 107.5, 139.8, 173.2, 205.3, 234.7, 258.5, 273.4, 280.8], "energy_meV_per_formula_unit": [0.0, 23.3, 100.6, 237.2, 394.7, 514.0, 557.3, 511.4, 387.2, 229.0, 99.3, 28.3, 6.7], "largest_force_left_eV_per_A": 0.07}}, "top": {"r²SCAN+rVV10": {"a_A": 3.079, "c_A": 4.716, "c_over_a": 1.532, "mean_u": 0.4994, "least_and_most_buckling_of_a_column_A": [-0.01, 0.01], "volume_per_cation_site_A3": 19.36, "by_element": {"Al": {"coordination": 3.2, "bond_A": 1.772, "bader_charge_e": 2.52}, "Mg": {"coordination": 3.5, "bond_A": 1.918, "bader_charge_e": 1.69}, "Zr": {"coordination": 3.7, "bond_A": 1.972, "bader_charge_e": 2.28}, "N": {"coordination": 3.2, "bond_A": 1.792, "bader_charge_e": -2.43}}, "mean_stress_in_the_plane_GPa": -49.3}, "gap_eV": {"r²SCAN+rVV10": 2.23, "HSE06": 2.97}}}}, "lowest_free_path_found": {"search": "PET-MAD relaxed 10 paths, towards 1 reversed state. The one that was kept, by its r²SCAN+rVV10 top, began as the route by the layered hexagonal structure, taken by single columns. It has 18 high summits in PET-MAD, of which r²SCAN+rVV10 refined 1.", "barrier_meV_per_formula_unit": {"r²SCAN+rVV10": 90.6, "r²SCAN": 86.5, "PBEsol": 88.8, "LDA": 92.1, "HSE06": 86.3}, "r²SCAN+rVV10": {"barrier_eV_per_cell": 4.35, "barrier_over_the_lowest_uniform_one": 0.16, "columns_at_the_top": {"under a fifth of the way": 16, "on their way": 1, "over four fifths of the way": 7}}, "top": {"r²SCAN+rVV10": {"a_A": 3.079, "c_A": 5.206, "c_over_a": 1.691, "mean_u": 0.4572, "least_and_most_buckling_of_a_column_A": [-0.73, 0.73], "volume_per_cation_site_A3": 21.37, "by_element": {"Al": {"coordination": 3.9, "bond_A": 1.862, "bader_charge_e": 2.5}, "Mg": {"coordination": 3.8, "bond_A": 2.005, "bader_charge_e": 1.69}, "Zr": {"coordination": 4.0, "bond_A": 2.04, "bader_charge_e": 2.29}, "N": {"coordination": 3.8, "bond_A": 1.881, "bader_charge_e": -2.42}}, "mean_stress_in_the_plane_GPa": -14.4}, "gap_eV": {"r²SCAN+rVV10": 2.33, "HSE06": 3.07}}}, "changes": {"from": "AlN with Mg on 8.33% of the cation sites and Zr on 8.33% of the cation sites, as a (0001) film at 0% biaxial strain", "the barrier to uniform reversal by the layered hexagonal structure, in meV per formula unit": {"r²SCAN+rVV10": 233.6, "r²SCAN": 226.9, "PBEsol": 231.8, "LDA": 242.4, "HSE06": 229.7, "methods_agree_on_the_sign": "yes"}, "the barrier on the lowest free path found, in meV per formula unit": {"r²SCAN+rVV10": 8.3, "r²SCAN": 7.4, "PBEsol": 8.1, "LDA": 8.6, "HSE06": 6.3, "methods_agree_on_the_sign": "yes"}, "the polarisation that reverses by the layered hexagonal structure, in μC/cm²": {"r²SCAN+rVV10": 16.7, "r²SCAN": 16.3, "PBEsol": 17.1, "LDA": 17.8, "methods_agree_on_the_sign": "yes"}}, "r²SCAN+rVV10_structure_at_the_top_by_the_layered_hexagonal_structure": {"cell_A": [[9.237, 0.0, 0.0], [0.0, 10.666, 0.0], [0.0, 0.0, 9.431]], "fractional_positions": {"Al": "0.0067 0.9995 0.9722; 0.1683 0.2425 0.9638; 0.0006 0.1628 0.2134; 0.1697 0.4098 0.1920; 0.9889 0.9991 0.4672; 0.1566 0.2469 0.4742; 0.9985 0.1633 0.7256; 0.1649 0.4094 0.7383; 0.0032 0.5019 0.9515; 0.1687 0.7594 0.9369; 0.0044 0.6745 0.2034; 0.1655 0.9262 0.2504; 0.9986 0.5038 0.4892; 0.1609 0.7519 0.4976; 0.9998 0.6679 0.7314; 0.1636 0.9253 0.6923; 0.3293 0.0018 0.9697; 0.4955 0.2454 0.9449; 0.3320 0.1731 0.2428; 0.5007 0.3998 0.1971; 0.5117 0.2439 0.4930; 0.3303 0.1657 0.6990; 0.3360 0.4968 0.9512; 0.4962 0.7521 0.9372; 0.4953 0.9334 0.2254; 0.5001 0.7550 0.5016; 0.4992 0.9251 0.7148; 0.8353 0.2526 0.9546; 0.6637 0.1612 0.1905; 0.6720 0.9984 0.4697; 0.8303 0.2456 0.4864; 0.6695 0.1599 0.7441; 0.8386 0.4150 0.7199; 0.6691 0.5010 0.9426; 0.8340 0.7482 0.9532; 0.8359 0.9212 0.1912; 0.6724 0.5002 0.5004; 0.8355 0.7530 0.4885; 0.6697 0.6713 0.7193; 0.8348 0.9194 0.7460", "Mg": "0.3356 0.0048 0.4704; 0.5057 0.4113 0.7341; 0.3305 0.6661 0.7203; 0.6611 0.9958 0.9688", "Zr": "0.3227 0.6661 0.2092; 0.3352 0.4879 0.4828; 0.8420 0.4149 0.2274; 0.6629 0.6739 0.2261", "N": "0.9994 0.0012 0.2185; 0.1615 0.2481 0.2155; 0.9945 0.1639 0.4735; 0.1462 0.4090 0.4649; 0.9970 0.0006 0.7203; 0.1628 0.2465 0.7217; 0.9981 0.1665 0.9649; 0.1680 0.4127 0.9648; 0.0237 0.5131 0.2103; 0.1541 0.7665 0.2190; 0.9973 0.6659 0.4790; 0.1548 0.9163 0.4719; 0.0025 0.4994 0.7297; 0.1582 0.7590 0.7151; 0.0047 0.6681 0.9549; 0.1679 0.9185 0.9705; 0.3277 0.0092 0.2280; 0.5017 0.2399 0.2161; 0.3326 0.1860 0.4740; 0.5239 0.4069 0.4653; 0.3299 0.0016 0.7125; 0.5022 0.2364 0.7211; 0.3328 0.1663 0.9676; 0.5032 0.4150 0.9644; 0.3375 0.4793 0.2201; 0.4897 0.7711 0.2197; 0.3319 0.6758 0.4639; 0.5099 0.9153 0.4755; 0.3258 0.4911 0.7111; 0.5068 0.7548 0.7182; 0.3298 0.6634 0.9683; 0.4852 0.9117 0.9638; 0.6690 0.9979 0.2144; 0.8320 0.2360 0.2151; 0.6717 0.1618 0.4701; 0.8365 0.4156 0.4731; 0.6708 0.9974 0.7228; 0.8332 0.2509 0.7258; 0.6683 0.1751 0.9636; 0.8366 0.4200 0.9737; 0.6540 0.4924 0.2174; 0.8457 0.7573 0.2135; 0.6671 0.6661 0.4730; 0.8315 0.9124 0.4671; 0.6801 0.5063 0.7248; 0.8342 0.7520 0.7280; 0.6632 0.6674 0.9713; 0.8437 0.9123 0.9693"}}, "run_times": ["one route's r²SCAN+rVV10 relaxations and elastic bands in our DFT code, with starts and steps from PET-MAD (96 atoms): 678 s on 8 vCPUs (AMD EPYC 9755).", "a search for paths with PET-MAD, and its r²SCAN+rVV10 saddles in our DFT code, 2 runs (96 atoms): 2,736 to 11,908 s each on 16 vCPUs (AMD EPYC 9755).", "r²SCAN+rVV10 single points in our DFT code, with a search for lower electronic states and Bader charges (96 atoms): 498 s on 8 vCPUs (Intel Xeon 6975P-C).", "the phases, bands and saddle relaxed again in r²SCAN, in our DFT code, with steps from PET-MAD (96 atoms): 385 s on 8 vCPUs (AMD EPYC 9755).", "r²SCAN single points in our DFT code, with a search for lower electronic states (96 atoms): 148 s on 8 vCPUs (AMD EPYC 9755).", "the phases, bands and saddle relaxed again in PBEsol, in our DFT code, with steps from PET-MAD (96 atoms): 380 s on 8 vCPUs (AMD EPYC 9755).", "PBEsol single points in our DFT code, with a search for lower electronic states (96 atoms): 36 s on 8 vCPUs (AMD EPYC 9755).", "the phases, bands and saddle relaxed again in LDA, in our DFT code, with steps from PET-MAD (96 atoms): 487 s on 8 vCPUs (AMD EPYC 9755).", "LDA single points in our DFT code, with a search for lower electronic states (96 atoms): 39 s on 8 vCPUs (AMD EPYC 9755).", "HSE06 single points in our DFT code, with a search for lower electronic states (96 atoms): 25 s on one H100.", "r²SCAN+rVV10 single points in our DFT code, with a search for lower electronic states and Berry phases (96 atoms): 367 s on 8 vCPUs (AMD EPYC 9755).", "r²SCAN single points in our DFT code, with a search for lower electronic states and Berry phases (96 atoms): 317 s on 8 vCPUs (AMD EPYC 9755).", "PBEsol single points in our DFT code, with a search for lower electronic states and Berry phases (96 atoms): 82 s on 8 vCPUs (AMD EPYC 9755).", "LDA single points in our DFT code, with a search for lower electronic states and Berry phases (96 atoms): 87 s on 8 vCPUs (AMD EPYC 9755)."]}